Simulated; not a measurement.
{"film": "amorphous Ga–Zn oxide (Ga:Zn = 2:1)", "defect": "an oxygen vacancy", "method": "Plane-wave PAW DFT in VASP 6.6.1, with the potentials In_d, Ga_d_GW, Zn, O and H, at 450 eV, in a periodic amorphous cell of about 72 metal atoms, made self-consistent at the one k-point (¼, ¼, ¼). Each run begins with a rough one in PBEsol, which in a charged cell gives a BRMIX warning, as it starts from neutral atoms. Every run is a single point at a structure that r²SCAN relaxed in our DFT code, in a cell that a learned potential had quenched. A defect's structure is a minimum from a search about one site. It needn't be the lowest there, nor its charge the stable one. The cell has one defect for about 100 O, and a uniform background cancels any charge. Its O are matched to the perfect film's by the least movement, which also names any vacant site, and a distance from the defect is from the nearest of that site and its H. The O K edge is the absorption of X-rays by one O's 1s electron, in the dipole approximation, as the mean of three polarisations. The cell is made self-consistent, without spin, with a whole 1s electron or half of one taken from that O and from the cell, in the meta-GGA r²SCAN or LAK. With that density held, the empty levels are found at four special k-points. A line's energy is its level, plus the cost in total energy of the whole hole in the same functional, plus one constant for each method, which puts crystalline ZnO's highest peak at 537.6 eV, the median of seven published spectra, which span 1.1 eV. Lines are Gaussians, 1 eV wide at half height, and there are no vibrations or excitations of a second electron. Everything is for 528 to 548 eV. The edge is where the cross-section first reaches 0.25 Mb, the mean energy is weighted by it, and a peak is a maximum that stands out by 3% of the highest. An initial-state shift is the depth of r²SCAN's 1s level with no hole, less the mean in the perfect cell. For that, the levels of the half of the atoms that lie furthest from the defect are aligned with the perfect cell's. The O is the hydroxyl's, or at a vacancy the one within 4 Å whose level the vacancy changes most, up or down. It's compared with the O at the same site of the perfect film. A film's spectrum would be the mean over all its O. In, Ga and Zn count as bonded to O within 2.65, 2.35 and 2.5 Å, and to H within 2.45, 2.2 and 2.25, and H to O within 1.3.", "film's_making": "The film is modelled by 8 cubic, periodic and stoichiometric cells of 168 atoms, with no surface and no hydrogen of their own. A learned potential cooled each from a melt, at 10 K/ps from 1,900 to 700 K, at no pressure. r²SCAN relaxed the cells to zero pressure, though a cube keeps a shear stress of about 1 GPa, and aged them: it put a vacancy (neutral, and +2) or a proton at each O, or a hydride beside each metal atom, relaxed, undid that and relaxed again, and kept any form that was over 0.04 eV lower with no O–O or metal–metal bond. A wider search can still find lower ones. A sputtered or ALD film isn't made so, and its structure may differ.", "known_errors": "At three sites in r²SCAN with a whole hole, a 3×3×3 mesh in place of the four k-points changed the cross-section by 1% on average, and moved the edge and peaks by at most 0.1 eV, though a faint peak can come or go. No larger cell was tried, and no second code has repeated a spectrum.", "lab_check": "Six measured peaks of crystalline β-Ga₂O₃, In₂O₃ and Mg(OH)₂ were compared with our nearest ones. On the scale that we had fixed beforehand, from the highest peaks of ZnO and MgO, r²SCAN's with a whole hole were 1.0 eV off on average, or 30% of the peaks' spacing, which misses our bar of 15%. That matched different peaks of MgO, so after seeing the spectra we set the scale here on ZnO alone. On it the miss is 0.5 eV (15%) with a whole hole in either functional, which is no fresh test. Half a hole does as well on the oxides, but gives no separate first peak in the hydroxide. The heights weren't checked, and we found no measured spectrum of a film like these or of a defect.", "series": "O K edges: oxygen vacancies in amorphous Ga–Zn oxide (Ga:Zn = 2:1)", "cell": {"name": "cell 6, site 108", "atoms_with_no_defect": "Ga48 Zn24 O96", "side_Å": 12.84, "film's_density_g/cm³": 5.08}, "charge": "0", "metals_about_the_vacant_site_in_the_perfect_film": "Ga2Zn", "atoms_within_4_Å_of_the_defect_or_described_below,_by_their_numbers_in_this_cell,_xyz_in_Å": "the vacant site: 0.00 0.00 0.00; Zn 56: 0.20 -0.69 -1.43; Ga 9: 1.36 0.99 0.00; Ga 13: -2.40 -0.27 0.15; O 166: -1.70 -1.30 -1.23; O 146: -1.73 -0.72 1.87; O 118: -2.24 1.61 -0.10; O 105: 0.71 2.40 -1.27; O 151: 1.55 2.21 1.40; Ga 43: -0.91 2.94 -0.56; O 124: 1.69 -2.00 -1.77; O 138: 3.14 0.32 -0.36; Ga 34: -0.34 -1.76 2.68; O 155: 1.06 -2.61 1.82; O 90: -0.43 -0.58 -3.57; Ga 12: 3.29 -1.11 -1.55; Zn 58: -1.73 -3.36 -1.03; Zn 48: 0.06 3.13 2.38", "O": "atom 138", "is": "the most changed O within 4 Å", "neighbours_(and_how_many_O_each_metal_has)": "Ga at 1.86 Å (4 O), Ga at 1.89 Å (4 O), Ga at 1.95 Å (3 O)", "from_the_defect_Å": 3.18, "in_the_perfect_film": "Ga at 1.88 Å (4 O), Ga at 1.90 Å (4 O), Ga at 1.94 Å (4 O)", "moved_from_there_Å": 0.11, "initial-state_shift_in_r²SCAN_eV": 0.18, "of_which_the_change_from_the_perfect_film_eV": -0.45, "absorption_in_the_perfect_film": {"cross-section_in_Mb_at_every_0.5_eV_from_528_eV": {"r²SCAN, whole hole": "0.00 0.00 0.00 0.00 0.00 0.00 0.00 0.00 0.02 0.06 0.16 0.40 0.80 1.18 1.43 1.42 1.21 1.04 1.03 1.09 1.00 0.78 0.66 0.62 0.58 0.52 0.43 0.36 0.33 0.33 0.33 0.30 0.27 0.28 0.28 0.28 0.28 0.27 0.26 0.29 0.31", "r²SCAN, half a hole": "0.00 0.00 0.00 0.00 0.00 0.00 0.00 0.01 0.03 0.08 0.16 0.30 0.49 0.75 1.01 1.21 1.25 1.22 1.32 1.48 1.41 1.12 0.98 0.96 0.90 0.74 0.60 0.52 0.47 0.47 0.43 0.38 0.36 0.35 0.34 0.33 0.31 0.29 0.32 0.34 0.33", "LAK, whole hole": "0.00 0.00 0.00 0.00 0.00 0.00 0.00 0.00 0.02 0.07 0.19 0.45 0.84 1.17 1.38 1.36 1.16 1.04 1.04 1.06 0.93 0.72 0.61 0.59 0.58 0.52 0.42 0.34 0.31 0.31 0.32 0.29 0.27 0.28 0.29 0.28 0.28 0.27 0.26 0.28 0.30"}, "peaks_in_eV_(and_Mb)": {"r²SCAN, whole hole": "535.2 (1.46), 537.5 (1.09)", "r²SCAN, half a hole": "537.6 (1.50)", "LAK, whole hole": "535.2 (1.40)"}, "edge_eV": {"r²SCAN, whole hole": 533.24, "r²SCAN, half a hole": 533.34, "LAK, whole hole": 533.16}, "mean_energy_eV": {"r²SCAN, whole hole": 538.44, "r²SCAN, half a hole": 538.98, "LAK, whole hole": 538.41}}, "absorption_with_the_defect": {"cross-section_in_Mb_at_every_0.5_eV_from_528_eV": {"r²SCAN, whole hole": "0.00 0.00 0.00 0.00 0.00 0.00 0.00 0.02 0.07 0.20 0.35 0.44 0.64 0.96 1.17 1.23 1.17 1.15 1.16 1.09 0.91 0.75 0.67 0.62 0.58 0.54 0.46 0.36 0.31 0.30 0.29 0.29 0.33 0.35 0.35 0.33 0.31 0.30 0.32 0.32 0.33", "r²SCAN, half a hole": "0.00 0.00 0.00 0.00 0.00 0.00 0.01 0.05 0.11 0.21 0.29 0.38 0.53 0.70 0.88 1.01 1.11 1.24 1.41 1.45 1.23 1.04 0.99 0.93 0.87 0.79 0.63 0.47 0.43 0.40 0.38 0.40 0.42 0.43 0.41 0.36 0.35 0.36 0.36 0.35 0.36", "LAK, whole hole": "0.00 0.00 0.00 0.00 0.00 0.00 0.00 0.02 0.09 0.23 0.37 0.45 0.66 0.94 1.13 1.19 1.15 1.15 1.13 1.04 0.86 0.69 0.63 0.60 0.56 0.52 0.44 0.34 0.30 0.29 0.28 0.29 0.33 0.35 0.35 0.33 0.30 0.30 0.31 0.31 0.32"}, "peaks_in_eV_(and_Mb)": {"r²SCAN, whole hole": "535.4 (1.23), 545.0 (0.35)", "r²SCAN, half a hole": "537.3 (1.47), 544.5 (0.43)", "LAK, whole hole": "535.4 (1.19), 544.8 (0.35)"}, "edge_eV": {"r²SCAN, whole hole": 532.64, "r²SCAN, half a hole": 532.73, "LAK, whole hole": 532.55}, "mean_energy_eV": {"r²SCAN, whole hole": 538.6, "r²SCAN, half a hole": 539.03, "LAK, whole hole": 538.55}}, "change_from_the_perfect_film_eV": {"edge": {"r²SCAN, whole hole": -0.6, "r²SCAN, half a hole": -0.6, "LAK, whole hole": -0.61}, "mean energy": {"r²SCAN, whole hole": 0.16, "r²SCAN, half a hole": 0.05, "LAK, whole hole": 0.15}}, "run_times": ["r²SCAN ground state, with core levels and field gradients, in VASP, 2 runs (167 to 168 atoms): 411 to 544 s each on 16 vCPUs (Intel Xeon).", "r²SCAN single point with a core hole, and its absorption at that density, in VASP, 2 runs (167 to 168 atoms): 1,809 to 1,915 s each on 16 vCPUs (AMD EPYC, Intel Xeon).", "r²SCAN single point with half a core hole, and its absorption at that density, in VASP, 2 runs (167 to 168 atoms): 1,595 to 1,605 s each on 16 vCPUs (Intel Xeon).", "LAK single point with a core hole, and its absorption at that density, in VASP, 2 runs (167 to 168 atoms): 1,880 to 2,489 s each on 16 vCPUs (AMD EPYC, Intel Xeon).", "LAK ground state, with core levels and field gradients, in VASP, 2 runs (167 to 168 atoms): 666 to 678 s each on 16 vCPUs (Intel Xeon)."]}